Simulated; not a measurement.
{"step": "Rh(cyclo[CH2CHCHCHCHCH])(MeCp)* → Rh(MeCp)* + cyclo[CH2CHCHCHCHCH]*", "abbreviations": {"MeCp": "methylcyclopentadienyl, C6H7"}, "face": "Rh(111)", "about": "Part of a network of reactions for the thermal atomic layer deposition of Rh on itself. The slab was cut from the crystal at rev-vdW-DF2's lattice (a = 3.811 Å), and is 6.6 Å thick, with its lowest 50% of atoms held. In rev-vdW-DF2's tests of this slab with Cl, CO and an adatom, a finer k-mesh than the energies' moved an energy of adsorption by up to 0.01 eV (0.6%), a wider cell (where the site was the same) by 0.04 eV (2.1%), and more held layers by 0.06 eV (3.0%), where the percentages are of those energies' mean size. The clean slab has no moment in rev-vdW-DF2, but r²SCAN+rVV10 has a magnetic state that is 3 meV an atom lower, which isn't used.", "method": "Plane-wave PAW DFT in our DFT code. rev-vdW-DF2 made the structures and vibrations, from starts that learned potentials proposed, and r²SCAN+rVV10, optB88-vdW and RPBE are single points on those structures. optB88-vdW is close kin to rev-vdW-DF2, so their agreement shows little, and RPBE has no dispersion, so it binds large fragments too weakly. A star marks what is adsorbed. Each fragment is alone in its cell on a clean face, where a film that grows is crowded and rough. Energies are electronic, with no zero-point energy unless they say so. The slab is Rh100, with its lowest 50 atoms held, in a cell of 1.57 nm² by 25 Å, with a dipole correction. Its k-mesh is 2×2 shifted for structures and 3×3 for energies, which are extrapolated from a Gaussian smearing of 0.2 eV. Each energy had a search for lower electronic states. rev-vdW-DF2's also tested for a magnet, and the other methods have spin only where it found one. Wavenumbers are with the slab held still, so by the reduced mass the stretch of a bond to one of its atoms is too low, by up to about half where that atom is much the lighter. Reactants and products are each at their lowest found, and apart, from runs that aren't among those timed here. Atoms count as bonded within 1.22 times the sum of their covalent radii plus 0.1 Å, and hollows of different stacking aren't told apart.", "search": "The learned potential PET-MAD began 32 scans, and refined the lowest, which it also tried at 24 other places. Another learned potential climbed from 32 copies of the lowest tops. A second search began from a low pose of Rh(cyclo[CH2CHCHCHCHCH])(MeCp)* that DFT had relaxed. DFT tried 3 of the lowest paths, and a lower one may exist. Moves between sites and conformers are taken to be faster than the step. One calculator jumped between all these structures, which is the likely cause of any warning on its trajectory's energy.", "known_errors": ["Against 15 barriers of small molecules on Ru, Rh, Ir and NiAl, derived from measurements (three are those of functionals that match molecular beams, one of them RPBE), the mean absolute error was 0.41 eV (46% of the mean size) in rev-vdW-DF2, 0.50 (55%) in r²SCAN+rVV10, 0.35 (39%) in optB88-vdW and 0.16 (18%) in RPBE. On average rev-vdW-DF2 put the 7 from the gas 0.56 eV (77%) too low, the 5 splittings on the surface 0.29 eV (31%) too low and the 3 recombinations 0.28 eV (22%) too high. In rev-vdW-DF2, 29 differences between them of over 0.2 eV (0.87 on average) were 58% off, and 86% had the right sign. So rev-vdW-DF2 missed our pass mark (0.2 eV and 25%, with differences under 50% off and 85% right in sign). RPBE met it. Trends between faces are barely tested. No measured case had a halogen, a precursor or a large ligand, or was on Mo or a silicide.", "In all 26 whole reactions that were checked against tabulated enthalpies (of metal halides, carbonyls and RuO₄), all four methods put the way from the gaseous precursor to the film too far uphill, by a mean 1.6 to 1.9 eV a molecule (47% to 57% of the mean size). Their spread doesn't show this error, and how it's shared among the steps is unknown.", "A random 162 steps were searched again on PET-MAD alone, about three times as hard and from another seed. In rev-vdW-DF2 its top was over 0.1 eV lower (about 14% of a typical barrier) in 24, and that much higher in 11. Only 10 of the lower ones were converged saddles that lead to the products, and those were at most 0.5 eV lower.", "As a test of the program alone, VASP made r²SCAN+rVV10 single points on the same structures for 1099 steps of smaller fragments without spin. Its barriers differed from our DFT code's by a mean 0.004 eV (0.6% of their mean size), and by at most 0.03."], "outcome": "The top is a saddle that was converged on DFT's forces, with a negative curvature along its mode. DFT relaxations from its two sides gave the structures before and after it. Those could stop at 0.05 eV/Å, so either may be a shelf and no true minimum.", "top_above_the_reactants_eV": {"rev-vdW-DF2": 0.39, "r²SCAN+rVV10": 0.38, "optB88-vdW": 0.41, "RPBE": 0.48, "range": "0.10 eV, 24% of their mean size (0.03 eV without RPBE)"}, "reaction_energy_eV": {"rev-vdW-DF2": -0.4, "r²SCAN+rVV10": -0.38, "optB88-vdW": -0.45, "RPBE": -1.2, "range": "0.82 eV, 135% of their mean size (0.07 eV without RPBE)", "signs": "agree"}, "rates": {"about": "By transition-state theory, at kT/h over the highest in free energy of the top and the two sides, with no tunnelling, diffusion or count of equivalent paths. Where two fragments meet, a constant is per site, and is to be multiplied by both coverages. The adsorbate's atoms vibrate harmonically on a rigid slab, with imaginary modes and those under 50 cm⁻¹ raised to that, which understates the entropy of what is loosely bound.", "°C": [200, 300, 400], "forward": {"rev-vdW-DF2_zero_point_change_to_the_top_eV": -0.03, "rev-vdW-DF2_prefactor_over_the_top_at_300_°C_per_s": "3.3e+12", "log10_rate_constant_per_s": {"rev-vdW-DF2": [8.7, 9.4, 9.9], "r²SCAN+rVV10": [8.8, 9.5, 10.0], "optB88-vdW": [8.4, 9.2, 9.7], "RPBE": [7.7, 8.5, 9.2], "range": [1.1, 1.0, 0.8], "range_without_RPBE": [0.4, 0.3, 0.3]}}, "backward": {"rev-vdW-DF2_zero_point_change_to_the_top_eV": -0.13, "rev-vdW-DF2_prefactor_over_the_top_at_300_°C_per_s": "7.7e+10", "log10_rate_constant_per_s": {"rev-vdW-DF2": [3.9, 5.2, 6.0], "r²SCAN+rVV10": [4.3, 5.4, 6.2], "optB88-vdW": [3.1, 4.4, 5.4], "RPBE": [-5.7, -2.8, -0.8], "range": [10.0, 8.2, 7.0], "range_without_RPBE": [1.2, 1.0, 0.8]}}}, "in_rev-vdW-DF2": {"apart": {"Rh(cyclo[CH2CHCHCHCHCH])(MeCp)*": "Rh to 4 Rh; C to 1 Rh (×8)", "Rh(MeCp)*": "Rh to 3 Rh", "cyclo[CH2CHCHCHCHCH]*": "C to 1 Rh (×5)"}, "along_the_path": {"before": {"eV_against_the_top_on_the_structures_mesh": -0.39, "parting_Rh1–C24_Å": 2.06, "bonded": "Rh to 4 Rh; C to 1 Rh (×9)"}, "top": {"eV_against_the_top_on_the_structures_mesh": 0.0, "parting_Rh1–C24_Å": 2.73, "bonded": "Rh to 4 Rh; C to 1 Rh (×9)"}, "after": {"eV_against_the_top_on_the_structures_mesh": -0.02, "parting_Rh1–C24_Å": 2.93, "bonded": "Rh to 4 Rh; C to 1 Rh (×9)"}}, "at_the_top": {"bonds_to_the_slab_Å": {"Rh1–Rh(s)": [2.42, 2.52, 2.73, 3.1], "C6–Rh(s)": [2.21], "C9–Rh(s)": [2.18], "C11–Rh(s)": [2.22], "C13–Rh(s)": [2.09], "C15–Rh(s)": [2.15], "C17–Rh(s)": [2.2], "C19–Rh(s)": [2.15], "C24–Rh(s)": [2.15], "C26–Rh(s)": [2.35]}, "own_bonds_Å": {"C2–C6": 1.51, "Rh1–C7": 2.03, "C6–C7": 1.49, "C7–C9": 1.5, "C9–C11": 1.44, "C6–C13": 1.49, "C11–C13": 1.47, "C15–C17": 1.43, "C17–C19": 1.47, "C19–C21": 1.52, "C21–C24": 1.52, "C15–C26": 1.46, "C24–C26": 1.47}, "bader_charge_e": -0.34, "bader_charges_e": {"Rh1": 0.15, "C2": 0.02, "C6": -0.06, "C7": -0.1, "C9": -0.08, "C11": -0.1, "C13": -0.09, "C15": -0.08, "C17": -0.09, "C19": -0.07, "C21": 0.04, "C24": -0.12, "C26": -0.1}, "work_function_eV": {"clean": 5.42, "with_it": 4.2}, "d_band_centre_of_the_bonded_atoms_when_clean_eV": -1.77, "largest_move_of_a_slab_atom_Å": 0.27, "wavenumbers_cm-1": "60i 80 95 110 111 134 143 173 191 220 225 274 292 307 321 341 361 387 400 436 496 502 537 574 585 626 693 740 759 777 784 796 815 827 853 863 882 886 897 909 921 937 940 966 993 994 1025 1043 1081 1102 1112 1148 1159 1209 1213 1275 1278 1297 1306 1320 1322 1349 1362 1385 1389 1405 1415 2674 2728 2819 2865 2911 2923 2939 2980 2986 3002 3008 3014 3042 3081", "structure_Å": "Rh1 0.00 0.00 1.96; C2 3.45 -0.79 3.00; H3 4.44 -0.84 2.52; H4 3.14 0.27 3.02; H5 3.58 -1.14 4.04; C6 2.45 -1.66 2.29; C7 1.02 -1.61 2.68; H8 0.82 -1.24 3.73; C9 0.45 -2.95 2.37; H10 -0.51 -3.28 2.78; C11 1.54 -3.85 2.12; H12 1.51 -4.92 2.35; C13 2.80 -3.09 2.07; H14 3.70 -3.50 2.56; C15 -4.70 1.94 2.16; H16 -5.50 2.62 2.48; C17 -4.95 0.53 2.14; H18 -5.95 0.18 2.41; C19 -3.84 -0.44 2.21; H20 -4.14 -1.40 2.64; C21 -2.63 0.17 2.89; H22 -2.85 0.31 3.98; H23 -1.79 -0.57 2.86; C24 -2.24 1.52 2.28; H25 -1.36 1.99 2.74; C26 -3.34 2.46 2.10; H27 -3.18 3.50 2.43; Rh(s) 1.92 -0.94 0.27; Rh(s) 0.60 1.43 -0.02; Rh(s) -0.88 -1.03 -0.04; Rh(s) -2.10 1.38 0.15; Rh(s) 0.52 -3.33 0.22; Rh(s) 3.24 -3.29 0.03; Rh(s) -4.93 1.35 0.10; Rh(s) -3.53 -0.96 0.15; Rh(s) -3.49 3.68 0.10"}}, "notes": ["Whatever has over nine atoms other than H is in a wider cell than the rest. Each energy is taken against its own cell's clean slab."], "doubts": ["Some of these results are doubtful; see the notes after them."], "notes_on_the_results": {"doubts": ["Rh(cyclo[CH2CHCHCHCHCH])(MeCp)* has a ring that lies on the slab, and holds its Rh by only one carbon, so it's well on the way to splitting."]}, "run_times": ["a search for a fragment's poses with the learned potential PET-MAD (127 atoms): 1,379 s on 16 vCPUs (AMD EPYC).", "a search for a step's saddles with the learned potential PET-MAD, 2 runs (127 atoms): 2,066 to 2,496 s each on 16 vCPUs (AMD EPYC).", "rev-vdW-DF2 search for a saddle and its ends in our DFT code, with the learned potential PET-MAD choosing the steps, 3 runs (127 atoms): 1,139 to 2,423 s each on 16 vCPUs (AMD EPYC, Intel Xeon).", "rev-vdW-DF2 relaxation of a slab in our DFT code (100 atoms): 59 s on 16 vCPUs (AMD EPYC).", "rev-vdW-DF2 single point on a slab in our DFT code, with a search for lower electronic states, 3 runs (100 to 127 atoms): 37 to 1,364 s each on 16 vCPUs (AMD EPYC, Intel Xeon).", "r²SCAN+rVV10 single point on a slab in our DFT code, with a search for lower electronic states, 2 runs (100 to 127 atoms): 352 to 390 s each on 16 vCPUs (AMD EPYC).", "optB88-vdW single point on a slab in our DFT code, with a search for lower electronic states, 2 runs (100 to 127 atoms): 75 to 117 s each on 16 vCPUs (AMD EPYC).", "RPBE single point on a slab in our DFT code, with a search for lower electronic states, 2 runs (100 to 127 atoms): 57 to 119 s each on 16 vCPUs (AMD EPYC, Intel Xeon).", "searches for saddles and their ends with a learned potential, and not DFT (127 atoms): 40 s on one shared H100.", "rev-vdW-DF2 force constants of an adsorbate by finite differences in our DFT code, 5 runs (127 atoms): 996 to 1,810 s each on 16 vCPUs (AMD EPYC, Intel Xeon)."]}